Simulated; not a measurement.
{"formula": "ScPO4", "space_group": "I4_1/amd", "property": "relaxed structure and ground state", "method": {"name": "r²SCAN0", "program": "dft", "in_general": "The crystal is relaxed with density functional theory in a plane-wave PAW code, using r²SCAN0, a hybrid of r²SCAN with a quarter of exact exchange, with spin. DFT starts from a learned potential's guess (PET-MAD or PET-OMat) where that lies near the starting structure, and from the starting structure too where the guess goes far. A few collinear magnetic orders are tried wherever a moment survives, and the relaxation keeps the starting symmetry unless such an order lowers it. All this is at 0 K, for perfectly ordered crystals, without zero-point energy, spin–orbit coupling, a Hubbard U or long-range dispersion forces. Here r²SCAN relaxes each crystal first and searches its magnetic orders. r²SCAN0 then relaxes it again on a coarser k-mesh, and its energy is corrected to the usual mesh by the change that r²SCAN shows between the two. In HSE06, where we tested it, that leaves an error of about 2 meV per atom in an insulator, and up to 20 in a metal. Where both functionals give a crystal no moments and a gap of over 0.15 eV, and r²SCAN shows that the coarser mesh displaces its structure, that is corrected in the same way."}, "values": {"volume_Å3_per_atom": 10.32, "density_g_per_cm3": 3.75, "formation_energy_eV_per_atom": -3.261, "band_gap_eV": 7.92, "least_direct_gap_eV": 8.22, "magnetic_order": "none"}, "structure": {"origin_choice": 2, "cell": {"a": 6.554, "c": 5.768}, "sites": [["Sc", "4a", 0, 0.75, 0.125], ["P", "4b", 0, 0.25, 0.375], ["O", "16h", 0, 0.0699, 0.2073]], "relaxed_in": "r²SCAN0", "starting_structure": "a measured one from the Crystallography Open Database", "before_relaxation": {"space_group": "I4_1/amd", "origin_choice": 2, "cell": {"a": 6.589, "c": 5.806}, "sites": [["Sc", "4a", 0, 0.75, 0.125], ["P", "4b", 0, 0.25, 0.375], ["O", "16h", 0, 0.07, 0.2067]]}}, "measured": ["Measured at an unlisted temperature: a = 6.589 Å and c = 5.806 Å (Bernhard et al., American Mineralogist 83, 625, 1998; COD 9001949). The relaxed volume is 1.7% smaller. In the measured cell, the relaxed fractional coordinates put every atom within 0.01 Å of its measured place."], "notes_on_the_results": {"notes": ["Relaxed ScPO₄: space group I4_1/amd, 12 atoms in the primitive cell, 10.32 Å³ per atom, 3.75 g/cm³", "Neighbours: Sc has 8 O (4 at 2.15 and 4 at 2.25 Å) [distorted ScO₈ triangular dodecahedron]. P has 4 O at 1.53 Å. O has 1 P at 1.53 Å and 2 Sc at 2.15 and 2.25 Å. The shortest Sc–Sc distance is 3.58 Å.", "Formation energy: −3.261 eV per atom, from hcp Sc (space group P6_3/mmc, ferromagnetic in the lowest state that our search found in r²SCAN0, unlike the real metal), black P (space group Cmce; measured enthalpies usually start from red P or else from white P, which lies higher) and O₂ molecules.", "Magnetism: no moments.", "r²SCAN had relaxed the crystal to 10.49 Å³ per atom.", "Band gap (r²SCAN0): 7.92 eV, indirect, from Γ to a point near k = (0.43, 0.43, 0). The least direct gap is 8.22 eV, at Γ. On this structure r²SCAN's gap is 5.25 eV, and its least direct gap is 5.49 eV. Here k is in the reciprocal axes of the conventional cell."]}, "run_times": {"this_calculation": ["r²SCAN single point, 4 runs (12 atoms): from 3 s (3×3×3 k-mesh) to 9 s (72 k-points, spin-polarised) on 4 vCPUs (AMD EPYC), summing to 26 s.", "r²SCAN relaxation (12 atoms, 72 k-points, 6 steps): 7 s on 4 vCPUs (AMD EPYC).", "r²SCAN0 relaxation (12 atoms, 3×3×3 k-mesh, 7 steps): 30 s on 16 vCPUs (Intel Xeon).", "r²SCAN single point with band energies, 3 runs (12 atoms, 72 k-points): from 4 s (bands at 34 k-points) to 6 s (bands at 60 k-points) on 4 vCPUs (AMD EPYC), summing to 14 s.", "r²SCAN0 single point with band energies (12 atoms, 45 k-points, bands at 3 k-points): 10 s on 16 vCPUs (Intel Xeon).", "Together these used 14 vCPU-minutes."]}}